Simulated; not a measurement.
{"formula": "CoNiPd4", "space_group": "Cmmm", "property": "relaxed structure and formation energy", "method": {"name": "r²SCAN", "program": "dft", "known_error": "On magnetic metals in our tests, it missed measured formation enthalpies by 0.08 eV per atom and volumes by 2% on average. Its competing phases and elements may have used any of our builds. Put on one zero, their energies agreed within 0.13 meV per atom in nine of ten, but about one magnetic run in fifty ended in another state."}, "notes": ["A learned potential took the relaxation's first steps, and DFT finished it. No distortion of lower symmetry was looked for, except any that an order of spins or orbitals brings, so the crystal may be unstable against one.", "The hull is built from a list of measured and predicted phases of these elements, in the same method. Most of those were relaxed by a learned potential and then loosely by DFT, which in a few left the potential's cell as it was.", "In our tests the cohesive energies of 22 transition metals missed by 0.4 eV per atom on average, and a compound carries its elements' errors in proportion.", "The states at the Fermi level are averaged over about 0.1 eV.", "A label such as Pd1 counts that element's sites, in the structure's order.", "The formation energy is relative to ferromagnetic fcc Co (lower in r²SCAN than its usual form), ferromagnetic fcc Ni and fcc Pd (ferromagnetic in r²SCAN, unlike the real metal; the moments lower that metal by about 10 meV per Pd atom).", "Our list of phases has no other structure of this formula, so none was compared.", "r²SCAN puts the magnetic metals Cr, Fe and Co too low in energy beside many of their compounds, so one that has been made can seem unstable, most of all where that element is among its competing phases. In our tests, the formation energies of CoSb, Co₂P, Zr₂Co, HfCo₂, FeGe, FeSi and Cr₃Si lay about 0.1 to 0.2 eV per atom above measured ones, but those of Pt's alloys with Cr or Fe (CrPt₃, FePt, FePt₃ and Fe₃Pt) lay about as far below.", "r²SCAN can give a metal moments that are too large, or that the real one lacks, and can choose the wrong order."], "values": {"formation_energy_eV_per_atom": -0.022, "energy_above_hull_meV_per_atom": 3, "cohesive_energy_eV_per_atom": 4.32, "band_gap_eV": 0.0, "states_at_fermi_level_per_eV_per_atom": 0.8, "unenhanced_sommerfeld_coefficient_mJ_per_K2_per_mol_of_atoms": 1.89, "density_g_per_cm3": 10.93, "volume_Å3_per_atom": 13.76, "magnetic_order": "ferromagnetic", "kind_of_order_is_decided_in_this_method": true, "net_moment_μB_per_formula_unit": 4.25, "dimensions_of_bonding": 3, "is_polar": false, "nearest_neighbours_Å": {"Co–Pd": 2.6, "Ni–Pd": 2.6}, "neighbours": {"Co": "8 Pd (4 at 2.60 and 4 at 2.61 Å) and 4 Ni at 2.72 Å [cuboctahedron]", "Ni": "8 Pd (4 at 2.60 and 4 at 2.61 Å) and 4 Co at 2.72 Å [cuboctahedron]", "Pd1": "2 Co at 2.60 Å, 2 Ni at 2.60 Å and 8 Pd (4 at 2.72, 2 at 2.82 and 2 at 2.83 Å) [cuboctahedron]", "Pd2": "2 Ni at 2.61 Å, 2 Co at 2.61 Å and 8 Pd (4 at 2.72, 2 at 2.81 and 2 at 2.82 Å) [cuboctahedron]"}, "shortest_distances_of_other_pairs_Å": {"Co–Co": 3.85, "Ni–Ni": 3.85}, "lowest_mixture_of_other_formulas": [{"formula": "Co2NiPd6", "space_group": "Fmmm", "share_of_atoms": 0.667, "formation_energy_eV_per_atom": -0.027, "structure_is_by_analogy": true}, {"formula": "NiPd3", "space_group": "P4/mmm", "share_of_atoms": 0.296, "formation_energy_eV_per_atom": -0.023, "structure_is_by_analogy": true}, {"formula": "CoNi", "space_group": "Pmma", "share_of_atoms": 0.037, "formation_energy_eV_per_atom": -0.024, "structure_is_from": "our own calculations"}], "energy_above_that_mixture_meV_per_atom": 3}, "structure": {"cell": {"a": 3.845, "b": 11.148, "c": 3.853}, "sites": [["Co", "2a", 0, 0, 0], ["Ni", "2c", 0.5, 0, 0.5], ["Pd", "4i", 0, 0.3433, 0], ["Pd", "4j", 0, 0.1581, 0.5]], "relaxed_in": "r²SCAN", "before_relaxation": {"source": "a guess, made by putting other elements into another crystal's structure, and relaxing or resizing it with learned potentials", "space_group": "Cmmm", "cell": {"a": 3.87, "b": 11.04, "c": 3.861}, "sites": [["Co", "2a", 0, 0, 0], ["Ni", "2c", 0.5, 0, 0.5], ["Pd", "4i", 0, 0.3433, 0], ["Pd", "4j", 0, 0.1576, 0.5]]}}, "notes_on_the_results": {"notes": ["The relaxed crystal is itself among the listed phases, one built by analogy with a form of NiPd₄Al."]}, "run_times": {"relaxation_and_ground_state": ["The learned potential PET-OMat, first guess at the structure, which DFT may not use (6 atoms): 8 s on 4 vCPUs (AMD EPYC).", "r²SCAN single point, 9 runs (6 atoms): from 9 s (540 k-points, light settings) to 28 s (972 k-points, spin-polarised) on 4 vCPUs (AMD EPYC), summing to 2.5 min.", "r²SCAN single point, 11 runs (spin-polarised): from 11 s (12 atoms, 270 k-points, light settings) to 76 s (24 atoms, 320 k-points) on 16 vCPUs (AMD EPYC), summing to 5.2 min.", "r²SCAN relaxation, 5 runs (spin-polarised): from 16 s (6 atoms, 480 k-points, 7 steps) to 93 s (24 atoms, 320 k-points, 4 steps) on 16 vCPUs (AMD EPYC), summing to 2.9 min.", "r²SCAN single point with band energies (6 atoms, 1,280 k-points, bands at 375 k-points, spin-polarised): 20 s on 16 vCPUs (AMD EPYC).", "Together these used 2.4 vCPU-hours."]}}